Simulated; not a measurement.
{"formula": "Y5CuAg4", "space_group": "P4/mmm", "property": "orbital make-up of the electronic states", "method": {"name": "r²SCAN, with Löwdin's projections of the states", "program": "our DFT code", "known_error": "In our tests on 61 crystals, our DFT code and VASP agreed within 0.05 eV on a centre and 1 point on a share nine times in ten, but another choice of orbitals often changes a share by 10 to 60% of itself, and typically moves a centre by 0.1 eV, or by 0.3 for an early metal's d and 0.7 for a metal's p."}, "notes": ["Our DFT code projects the states on free atoms' orbitals, made orthogonal by Löwdin's method, and our own script averages over energy, so counts and shares are approximate.", "A shell's centre is the mean energy of the middle 80% of its filled states, over all its element's atoms, and its marks are the means around their 10% and 90% points. Its count includes its share of the bonds, so a formally empty shell has one too.", "Energies are from the Fermi level, and states are counted down to −12 eV, or −17 for Y 4d. A shell may have gaps between its marks, so its centre is a mean and needn't be a level. Weight in a distant band can pull a mark far out, and the centre too.", "Densities of states are of both spins, and are converged to about 5%, except beside narrow peaks and in dips. Those at the Fermi level are averaged over about 0.1 eV, so beside a steep edge they take in its tail.", "The rest of the states lies in shells that aren't named, such as most elements' outer s, or in no orbital, as between the atoms. Most metals' empty p shells aren't projected on, so their neighbours' counts and shares take in part of that weight.", "The d shell of Y is wide enough to take in part of the neighbours' states, so its weight in the filled states and at the Fermi level can be too high."], "values": {"filled_shells": {"Y 4d": {"electrons_per_atom": 2.2, "centre_eV": -1.88, "lower_mark_eV": -5.1, "upper_mark_eV": -0.3}, "Cu 3d": {"electrons_per_atom": 9.7, "centre_eV": -3.04, "lower_mark_eV": -3.4, "upper_mark_eV": -2.6}, "Ag 4d": {"electrons_per_atom": 9.7, "centre_eV": -5.26, "lower_mark_eV": -5.6, "upper_mark_eV": -4.7}}, "states_at_the_fermi_level_per_eV_per_atom": 0.56, "mean_states_per_eV_per_atom_in_ranges_from_the_fermi_level": {"−1.5 to 0 eV": 0.59, "−0.3 to 0 eV": 0.58, "0 to 0.3 eV": 0.6, "0 to 1.5 eV": 0.81}, "shares_at_the_fermi_level_percent": {"Y 4d": 68, "Ag 4d": 4, "Cu 3d": 2, "the rest": 27}, "states_at_the_fermi_level_per_eV_per_atom_of_its_element": {"Y 4d": 0.75, "Cu 3d": 0.098, "Ag 4d": 0.053}}, "structure": {"cell": {"a": 3.59, "c": 18.023}, "sites": [["Y", "1a", 0, 0, 0], ["Y", "2g", 0, 0, 0.2033], ["Y", "2g", 0, 0, 0.4073], ["Cu", "1d", 0.5, 0.5, 0.5], ["Ag", "2h", 0.5, 0.5, 0.1017], ["Ag", "2h", 0.5, 0.5, 0.3046]], "relaxed_in": "r²SCAN", "starting_structure": "a calculated one from the Alexandria database"}, "ground_state": {"method": "r²SCAN", "program": "our DFT code", "energy_above_hull_meV_per_atom": 7, "magnetic_order": "none"}, "notes_on_the_results": {"notes": ["Within 1.5 eV of the Fermi level the density of states, per eV and atom and averaged over about 0.1 eV, is highest (1.87) at +0.65 eV. It stays above half of that from +0.43 to +0.83 eV. Within 1.5 eV of the Fermi level it is lowest (0.12) at +1.10 eV."]}, "run_times": {"this_property": ["Our DFT code, r²SCAN single point with density of states (10 atoms, 300 k-points, 1,296-point k-mesh for the density of states): 25 s on 16 vCPUs (AMD EPYC)."]}}